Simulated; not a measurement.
{"formula": "TlEuPS4", "space_group": "Pnma", "property": "altermagnetism and spin splitting", "method": {"name": "r²SCAN+rVV10", "program": "dft", "known_error": "Its classing of a given order agreed with a second analysis for all 137 antiferromagnets in our tests, so it is as sure as the calculated order and structure."}, "notes": ["These values belong to the calculated collinear order, which may well not be the real one, and another order would have others.", "The values leave out spin–orbit coupling.", "The remaining notes are on the crystal's structure and ground state.", "r²SCAN can make the volume of a compound of divalent Eu 5% too small.", "r²SCAN puts europium's filled 4f states too high, so the real gap may be much wider than r²SCAN's.", "With spin–orbit coupling a gap in r²SCAN+rVV10 is usually too narrow, so it needn't be nearer the real one than the gap without.", "r²SCAN+rVV10 can choose the wrong magnetic order, or give one to a crystal that really has none."], "caution": "Some of these results are doubtful; see the notes after them.", "values": {"is_altermagnet": false, "largest_spin_moment_within_a_sphere_μB": 6.83, "best_other_order_less_best_altermagnet_meV_per_magnetic_atom": -0.1}, "structure": {"cell": {"a": 12.06, "b": 6.542, "c": 8.688}, "sites": [["Tl", "4c", 0.1013, 0.25, 0.1274], ["Eu", "4c", 0.1415, 0.25, 0.6077], ["P", "4c", 0.3475, 0.25, 0.8766], ["S", "4c", 0.4343, 0.25, 0.0787], ["S", "4c", 0.4474, 0.25, 0.6875], ["S", "8d", 0.2451, -0.0001, 0.8665]], "relaxed_in": "r²SCAN+rVV10", "starting_structure": "a calculated one from the Materials Project"}, "ground_state": {"method": "r²SCAN+rVV10", "program": "dft", "energy_above_hull_meV_per_atom": 0, "magnetic_order": "antiferromagnetic", "kind_of_order_is_decided_in_this_method": false}, "notes_on_the_results": {"notes": ["In the calculated order, spins are opposed in all of the Eu–Eu pairs at 5.08 Å and in all at 6.03 Å. The real crystal's pattern can be another.", "It isn't an altermagnet, since an inversion takes one spin's atoms to the other's, which makes the two spins' bands the same at every k-point. Of the orders that were searched, the best altermagnet lies within 1 meV per Eu of it, which is too close to rank. That compares the best order of each sort on the structure and k-points of the search's rougher runs, and so leaves out what each gains by relaxing.", "The remaining notes are on the crystal's structure and ground state.", "The magnetic order is undecided, since the lowest states are too close to rank with confidence."]}}